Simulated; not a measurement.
{"formula": "KNa2CeBr6", "space_group": "R3", "property": "band gap", "method": {"name": "HSE06, without phonons or spin–orbit coupling", "program": "dft", "known_error": "We have no test on such magnets, and in our tests on 44 magnetic insulators of 3d metals HSE06 missed the measured gap by 0.7 eV on average."}, "notes": ["Coordinates of k are in the reciprocal axes of the conventional cell.", "The remaining notes are on the crystal's structure and ground state.", "r²SCAN+U can choose the wrong magnetic order, or give one to a crystal that really has none."], "caution": "The crystal's structure or ground state is in some doubt; see the notes after the results.", "structure": {"cell": {"a": 7.601, "c": 20.643}, "sites": [["K", "3a", 0, 0, 0], ["Na", "3a", 0, 0, 0.1985], ["Na", "3a", 0, 0, 0.7088], ["Ce", "3a", 0, 0, 0.5145], ["Br", "9b", 0.0094, 0.3466, 0.778], ["Br", "9b", 0.066, 0.7126, 0.2736]], "relaxed_in": "r²SCAN+U (U = 1 eV on Ce)", "starting_structure": "a calculated one from the Alexandria database"}, "values": {"band_gap_eV": 4.85, "gap_type": "direct", "valence_top_at": "zone-boundary point k = (0.5, 0, 0.5)", "conduction_bottom_at": "zone-boundary point k = (0.5, 0, 0.5)", "least_direct_gap_eV": 4.85, "sizes_of_the_largest_moments_within_atomic_spheres_μB": {"Ce": 0.99}}, "ground_state": {"method": "r²SCAN+U", "program": "dft", "energy_above_hull_meV_per_atom": 28, "band_gap_eV": 2.15, "magnetic_order": "ferromagnetic", "kind_of_order_is_decided_in_this_method": false}, "notes_on_the_results": {"notes": ["Both edges belong to the majority spin.", "The remaining notes are on the crystal's structure and ground state.", "The magnetic order is undecided, since the lowest states are too close to rank with confidence. The spins lie 7.6 Å or more apart and hardly couple, so they would be paramagnetic at all but the lowest temperatures."]}, "run_times": {"this_property": ["HSE06 single point with band energies (10 atoms, 25 k-points, bands at 6 k-points, spin-polarised): 4.1 min on 16 vCPUs (Intel Xeon)."]}}